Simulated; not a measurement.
{"formula": "Zr3PdPt2ZnGa2", "space_group": "Amm2", "property": "optical response and colour of a metal", "method": {"name": "r²SCAN", "program": "dft", "known_error": "In our tests on 21 metals, its reflectance near 633 nm missed the measured one by 4 percentage points in the median, but by 19 to 28 in copper, TiN and AuAl₂, and in an earlier test by 38 in VN."}, "notes": ["The spectrum is that of independent particles, without local fields or spin–orbit coupling. The free electrons' damping isn't calculated, but taken as 0.1 eV. The transitions between bands are smeared by 0.1 eV, and their lifetimes, which would smooth peaks and dips, are left out.", "A reflectance is a flat surface's at normal incidence, and the colour is that of its mirror reflection in daylight. They and ε are means over polarisations. The film is free-standing and has that mean ε, and the sunlight is AM1.5G. The sphere is far smaller than the wavelength, and a value for a range is a mean over photon energy.", "The lowest plasmon is taken as the first energy at which ε₁ rises through zero with an ε₂ under 2, or under 5 if that zero is sharp. The strongest peak of energy loss can lie far higher. Over 8 eV ε₁ often grazes zero, so the plasmon can be many eV wide, and another zero could have counted. Its energy hasn't been tested against measurement."], "caution": "Some of these results are doubtful; see the notes after them.", "structure": {"cell": {"a": 3.453, "b": 12.543, "c": 7.242}, "sites": [["Zr", "2a", 0, 0, 0], ["Zr", "4d", 0, 0.1963, 0.3953], ["Pd", "2a", 0, 0, 0.6013], ["Pt", "4e", 0.5, 0.1677, 0.0956], ["Zn", "2b", 0.5, 0, 0.3283], ["Ga", "4e", 0.5, 0.133, 0.7293]], "relaxed_in": "r²SCAN", "starting_structure": "a calculated one from the Open Quantum Materials Database"}, "values": {"unscreened_plasma_energy_of_free_electrons_eV": 3.28, "least_unscreened_plasma_energy_over_polarisations_eV": 1.07, "polarisation_of_plasmon_and_onset": "along a", "lowest_plasmon_eV": 15.14, "interband_onset_eV": null, "reflectance_percent": {"450 nm": 52, "550 nm": 55, "633 nm": 56, "650 nm": 55}, "permittivity_at_633_nm": {"ε1": 9.6, "ε2": 29}, "interband_ε2": {"0.5 eV": 21, "0.75 eV": 25, "1 eV": 26, "1.25 eV": 23, "1.5 eV": 23, "2 eV": 29, "3 eV": 15, "5 eV": 11}, "colour_CIELAB": {"L*": 79, "a*": 0, "b*": 3, "C*": 3}, "sunlight_absorbed_by_an_opaque_piece_percent": 45, "daylight_through_a_10_nm_film_percent": 17, "width_of_hyperbolic_range_eV": 0.53, "absorption_of_a_small_sphere_in_water_um2_per_um3": {"400 to 700 nm": 12, "700 to 1350 nm": 4.2}, "mean_interband_ε2_from_800_to_2500_nm": 24}, "ground_state": {"method": "r²SCAN", "program": "dft", "energy_above_hull_meV_per_atom": 0, "magnetic_order": "none"}, "notes_on_the_results": {"notes": ["The free electrons' plasma energy is 3.28 eV (5.4 along a, 1.1 along b and 1.5 along c). The plasmon is given for light polarised along a, where the crystal conducts best. That polarisation's ε₁ first rises through zero at 1.11 eV, but with an ε₂ of 17 that is too damped to count as a plasmon. The lowest zero that is sharp, or has little loss, is the plasmon at 15.14 eV.", "Up to 8 eV, the mean ε₂ of the transitions between bands has local peaks of 26 at 0.9 eV and 29 at 2.0 eV. For light polarised along a, the ε₂ of the transitions between bands is already over 1 at 0.3 eV, the lowest energy that is looked at, so no onset is given. A clear window, in which it stays under 1 just above the plasmon, is looked for only where the plasmon lies under 5 eV.", "At 633 nm, depending on the polarisation, it reflects 53% along a, 58% along b and 57% along c, a contrast of 5 points.", "The absorption of a small sphere of it in water has no strong, clear peak between 0.5 and 5 eV, but rises to 45 μm² per μm³ by 5 eV. The sphere's plasmon needs ε₁ near −3.5 and a small ε₂.", "From 0.3 eV, the lowest energy that is looked at, to 0.83 eV the crystal is hyperbolic: ε₁ is negative for one polarisation and positive for another, and in both larger in size than ε₂. The loss matters least at 0.35 eV, where ε is −193 + 85i along a, 46 + 20i along b and 24 + 20i along c. Its upper end is set by the positive ε₁, and just beyond it ε is 32 + 33i along c.", "Its free electrons move almost only along one direction. Such a metal often opens a gap by a Peierls distortion, which needs a larger cell or less symmetry than the relaxation allows."]}, "run_times": {"this_property": ["r²SCAN single point with independent-particle optics (9 atoms, 396 k-points, 77 empty bands, k·p interpolation between the k-points): 32 min on 4 vCPUs (AMD EPYC)."]}}